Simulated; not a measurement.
{"material": "amorphous Si₈₆C₁₄ at 2.503 g/cm³", "nominal_atomic_percent": {"C": 14.0, "Si": 86.0}, "how_its_cells_were_made": "Learned potentials (NEPs) cooled 6 melts of about 100 atoms (starting temperature 2900 to 3200 K) at 6.4 to 28 K/ps, at the stated density. Of several coolings of each, the amorphous one of lowest energy was annealed by the learned potential PET-MAD. The amorphous ones were 1 from NEP89 and 5 from the NEP fitted to PBEsol. VASP, in r²SCAN+rVV10 without spin, then relaxed each glass's atoms at 0 K. Springs hindered gas molecules from forming while it was hot. The density is an input. So fast a quench leaves far more dangling bonds than a real film has, and the composition may really crystallise or unmix.", "cell": "Number 4 of 6. One cell's values scatter about the glass's.", "atoms_in_the_cell": {"C": 14, "Si": 86}, "structure": {"method": "A learned potential's quench, last relaxed in r²SCAN+rVV10 by our DFT code.", "cubic_cell_side_angstrom": 11.967, "positions_angstrom": {"C": [[3.55, 9.74, 4.29], [1.48, 3.24, 2.68], [0.29, 2.41, 5.72], [1.06, 8.7, 5.94], [11.76, 0.83, 3.11], [3.31, 10.1, 7.59], [1.41, 11.63, 5.53], [2.88, 1.24, 7.71], [5.67, 0.25, 8.44], [4.9, 11.94, 5.62], [0.77, 9.97, 3.21], [3.29, 2.48, 5.12], [5.77, 11.41, 2.78], [2.89, 0.45, 2.96]], "Si": [[9.74, 1.16, 0.12], [1.09, 6.89, 5.39], [2.35, 9.03, 2.97], [1.83, 5.34, 6.98], [8.36, 2.74, 9.18], [4.19, 11.79, 7.38], [9.25, 11.23, 8.86], [7.82, 4.77, 6.42], [11.43, 9.57, 1.97], [11.96, 10.7, 11.95], [8.59, 11.11, 0.3], [7.64, 4.87, 8.72], [3.54, 4.51, 9.66], [8.89, 7.83, 1.39], [5.01, 3.17, 2.33], [6.53, 10.58, 11.35], [10.99, 6.48, 4.2], [0.41, 8.84, 7.72], [6.34, 6.34, 11.61], [10.19, 0.09, 3.87], [1.94, 5.0, 2.18], [4.11, 8.41, 8.06], [1.95, 1.43, 6.07], [10.33, 9.85, 7.39], [8.79, 8.06, 7.4], [1.77, 9.49, 11.08], [9.21, 7.99, 10.98], [9.38, 6.44, 5.89], [11.75, 0.78, 1.19], [7.94, 2.25, 0.98], [0.82, 2.82, 0.89], [0.21, 3.66, 7.16], [0.08, 2.64, 3.78], [5.7, 5.26, 5.56], [10.36, 2.85, 10.53], [0.42, 6.0, 0.62], [0.04, 2.21, 9.06], [7.57, 5.92, 1.61], [0.62, 6.69, 8.55], [3.28, 1.01, 11.04], [7.17, 1.74, 4.6], [10.02, 10.14, 10.77], [3.04, 2.34, 3.27], [6.47, 1.25, 2.47], [4.25, 6.86, 0.42], [3.32, 9.35, 0.88], [8.99, 10.06, 2.4], [3.83, 4.57, 0.89], [5.08, 1.85, 5.62], [2.64, 3.24, 11.41], [5.13, 10.78, 1.14], [3.35, 6.88, 10.03], [1.86, 10.32, 8.84], [4.63, 6.95, 2.84], [10.57, 1.54, 5.99], [7.06, 11.07, 7.92], [5.18, 8.71, 4.3], [1.83, 0.69, 9.18], [6.08, 2.06, 7.85], [6.6, 8.73, 8.14], [10.75, 5.53, 7.63], [2.46, 6.75, 3.56], [5.99, 5.13, 3.23], [5.86, 4.49, 10.22], [10.99, 4.21, 0.27], [3.64, 4.11, 6.08], [8.91, 3.08, 5.23], [9.99, 1.33, 8.23], [6.96, 10.25, 3.73], [9.1, 4.19, 1.66], [11.04, 7.3, 2.0], [1.24, 11.73, 3.64], [9.24, 6.5, 9.17], [6.95, 8.37, 10.48], [6.79, 2.39, 10.89], [4.24, 11.45, 3.93], [5.31, 7.48, 6.31], [2.43, 9.99, 5.84], [11.68, 9.17, 4.61], [1.13, 7.24, 10.73], [6.83, 11.6, 5.62], [5.49, 0.47, 10.29], [3.07, 11.86, 1.12], [3.91, 2.87, 8.02], [11.45, 11.27, 5.8], [10.27, 4.15, 3.68]]}}, "density": {"method": "It's an input.", "g_per_cm3": 2.5}, "pressure": {"method": "The static pressure at that density, in r²SCAN+rVV10 by our DFT code.", "known_error": "It was within 1.5 GPa of VASP's in 19 films. It depends on the quench, and isn't a prediction of a deposited film's stress.", "gpa": 0.9}, "thermal_conductivity": {"method": "Calculated by the harmonic theory of Allen and Feldman, in r²SCAN+rVV10 without spin, by our plane-wave PAW DFT code. That relaxed the cell's atoms again at its volume, to 0.003 eV/Å, and found its force constants by perturbation theory, at 500 eV and the k-point (¼, ¼, ¼). They were interpolated to 4×4×4 wavevectors. The long-ranged forces of the Born charges are left out in this cell, where the filled and empty levels at that k-point, which may be a defect's, lie within 0.5 eV, and the levels there are smeared by 0.05 eV. A mode's diffusivity sums its couplings to the others by the heat flux, and we gave that sum's delta function a Gaussian's standard deviation of 1.2 meV, which is four spacings of the lower half of the modes. The modes have Bose–Einstein statistics, and the structure is frozen at every temperature. Anharmonicity, the long free paths of sound waves, any electrons' heat and a film's interfaces are left out.", "known_error": "It failed its check, and can read far too low. For 17 films of silicon nitride, silicon and carbon at room temperature, it gave a median 0.7 of the measured value, and 0.4 to 1.0 for eight in ten. It told them apart no better than one constant does. Hydrogenated silicon came out at a third of the measured value, and a bulk diamond-like carbon at under a tenth. Three carbon films read 0.8 to 1.5 at room temperature, and 0.4 to 0.9 at 100 K.", "cautions": ["Some of these results are doubtful; see the notes after them."], "at_300_k_w_per_m_k": 0.718, "along_x_y_and_z_at_300_k_w_per_m_k": [0.636, 0.773, 0.746], "by_temperature_w_per_m_k": {"100 K": 0.393, "150 K": 0.539, "200 K": 0.628, "250 K": 0.683, "300 K": 0.718, "400 K": 0.758, "500 K": 0.778, "600 K": 0.79}, "notes_on_the_results": {"cautions": ["In this cell, halving or doubling the Gaussian changes the value at 100 K by 15%."]}}, "run_times": ["r²SCAN+rVV10 relaxation, perturbation theory and Allen–Feldman sums in our DFT code (100 atoms): 445 s on 16 vCPUs (AMD EPYC)."]}